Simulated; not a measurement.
{"formula": "Tb3Ni7B2", "space_group": "P6_3/mmc", "property": "plasma frequency and Fermi velocity", "method": {"name": "r²SCAN", "program": "Our DFT code and BoltzTraP2 26.3.1", "known_error": "In our tests on 28 metals, its plasma frequencies missed the measured ones by 13% in the median and were mostly too high, most of all in the magnets Fe and FeSn, at 1.7 and 2.6 times the measured."}, "notes": ["BoltzTraP2 interpolated the bands from 889 irreducible k-points. The sums over the Fermi surface are at 300 K, without spin–orbit coupling. The plasma frequency is Drude's, unscreened. All electrons are taken to have one mean free path λ, which isn't calculated. Correlations that make electrons heavier are left out.", "The remaining notes are on the crystal's structure and ground state.", "Tb is calculated as trivalent, with its 4f electrons held in the core, so their moment and levels are left out. Its PAW file is pslibrary's, regenerated with an added f projector that was set by agreement with VASP."], "structure": {"cell": {"a": 5.055, "c": 14.172}, "sites": [["Tb", "2c", "1/3", "2/3", 0.25], ["Tb", "4f", "1/3", "2/3", 0.0316], ["Ni", "2a", 0, 0, 0], ["Ni", "12k", 0.1653, 0.3306, 0.6496], ["B", "2b", 0, 0, 0.25], ["B", "2d", "1/3", "2/3", 0.75]], "relaxed_in": "r²SCAN", "starting_structure": "a calculated one from the Materials Project"}, "values": {"plasma_frequency_eV": 2.53, "rms_fermi_velocity_1e5_m_per_s": 2.62, "resistivity_times_mean_free_path_1e-16_ohm_m2": 21.5, "lowest_plasma_frequency_eV": 2.49, "highest_plasma_frequency_eV": 2.62, "resistivity_times_mean_free_path_along_best_axis_1e-16_ohm_m2": 21.4, "resistivity_times_mean_free_path_along_worst_axis_1e-16_ohm_m2": 21.8}, "ground_state": {"method": "r²SCAN", "program": "our DFT code", "energy_above_hull_meV_per_atom": 0, "magnetic_order_without_4f_moments": "none"}, "notes_on_the_results": {"notes": ["The plasma frequency is 2.49 eV in the ab plane and 2.62 along c, with a root mean square of 2.53. On their own k-mesh, these sums have 0.47 states per eV and atom at the Fermi level.", "The resistivity times λ is 21.4 × 10⁻¹⁶ Ω m² in the ab plane and 21.8 along c, with a harmonic mean of 21.5."]}, "run_times": {"this_property": ["Our DFT code, r²SCAN single point with band energies, 10 runs (24 atoms, 192 k-points): from 15 s (bands at 36 k-points) to 86 s (bands at 320 k-points) on 16 vCPUs (AMD EPYC), summing to 8.6 min.", "BoltzTraP2, band interpolation and Boltzmann transport, 5 runs (24 atoms, 15 bands): from 3 s (36 irreducible k-points) to 11 s (889 irreducible k-points) on 4 vCPUs (AMD EPYC), summing to 25 s.", "Together these used 2.3 vCPU-hours."]}}